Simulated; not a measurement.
{"formula": "IrIn", "space_group": "C2/m", "property": "plasma frequency and Fermi velocity", "method": {"name": "r²SCAN", "program": "The DFT code and BoltzTraP2 26.3.1", "known_error": "In our tests on 28 metals, its plasma frequencies missed the measured ones by 13% in the median and were mostly too high, most of all in the magnets Fe and FeSn, at 1.7 and 2.6 times the measured."}, "notes": ["BoltzTraP2 interpolated the bands from 900 irreducible k-points. The sums over the Fermi surface are at 300 K, without spin–orbit coupling. The plasma frequency is Drude's, unscreened. All electrons are taken to have one mean free path λ, which isn't calculated. Correlations that make electrons heavier are left out."], "structure": {"cell": {"a": 13.124, "b": 4.451, "c": 7.461, "beta": 123.32}, "sites": [["Ir", "2a", 0, 0, 0], ["Ir", "4i", 0.1006, 0, 0.4381], ["Ir", "4i", 0.2555, 0, 0.277], ["In", "2d", 0, 0.5, 0.5], ["In", "4i", 0.1545, 0, 0.853], ["In", "4i", 0.3693, 0, 0.749]], "relaxed_in": "r²SCAN", "starting_structure": "a calculated one from the Alexandria database"}, "values": {"plasma_frequency_eV": 3.7, "rms_fermi_velocity_1e5_m_per_s": 4.52, "resistivity_times_mean_free_path_1e-16_ohm_m2": 17.2, "lowest_plasma_frequency_eV": 2.17, "highest_plasma_frequency_eV": 5.28, "resistivity_times_mean_free_path_along_best_axis_1e-16_ohm_m2": 8.93, "resistivity_times_mean_free_path_along_worst_axis_1e-16_ohm_m2": 42.6}, "ground_state": {"method": "r²SCAN", "program": "dft", "energy_above_hull_meV_per_atom": 81, "magnetic_order": "none"}, "notes_on_the_results": {"notes": ["The plasma frequency is 5.28 eV along b, 2.93 at 15° from c and 2.17 at 15° from the normal to the bc plane, with a root mean square of 3.70. On their own k-mesh, these sums have 0.47 states per eV and atom at the Fermi level.", "The resistivity times λ is 8.93 × 10⁻¹⁶ Ω m² along b, 25.7 at 12° from c and 42.6 at 12° from the normal to the bc plane, with a harmonic mean of 17.2."]}, "run_times": {"this_property": ["r²SCAN single point with band energies, 5 runs (10 atoms, 270 k-points): from 10 s (bands at 137 k-points) to 37 s (bands at 900 k-points) on 16 vCPUs, summing to 2.1 min.", "BoltzTraP2, band interpolation and Boltzmann transport, 3 runs (10 atoms, 8 bands): from 6 s (137 irreducible k-points) to 7 s (900 irreducible k-points) on 4 vCPUs (AMD EPYC), summing to 19 s.", "Together these used 34 vCPU-minutes."]}}